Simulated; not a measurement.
{"formula": "ZrNi3Ga2", "space_group": "P6_3/mmc", "property": "Bader charges", "method": {"name": "r²SCAN, with Bader's analysis of the density", "program": "our DFT code", "known_error": "In our tests on over 100 crystals, our DFT code's and VASP's mean charges of an element differed by 0.01 e in the median, and by about 0.3 e at most, in perchlorates, where our DFT code's match a calculation with all the electrons."}, "notes": ["Sites are numbered by element in the order of the structure's list, and are given only where an element's atoms differ by 0.05 e or more.", "A Bader charge is not an oxidation state: in a salt it's usually smaller, and in an alloy it also counts how the atoms share the space.", "Our own script averages the atoms' charges, and gives any maximum of the density on a bond between two like atoms of a non-metal or metalloid to those atoms.", "Electrons between the atoms, as in an electride, count as an atom's unless the density has a maximum there."], "caution": "The crystal's structure or ground state is in some doubt; see the notes after the results.", "values": {"mean_charges_e": {"Zr": 1.68, "Ni": -0.64, "Ga": 0.12}, "charges_of_unlike_sites_e": {"Ni1": -0.37, "Ni2": -0.78}, "mean_basin_volumes_Å3": {"Zr": 13.4, "Ni": 13.7, "Ga": 13.4}}, "structure": {"cell": {"a": 4.044, "c": 11.487}, "sites": [["Zr", "2b", 0, 0, 0.25], ["Ni", "2a", 0, 0, 0], ["Ni", "4f", "1/3", "2/3", 0.1334], ["Ga", "4f", "1/3", "2/3", 0.5815]], "relaxed_in": "r²SCAN", "starting_structure": "a calculated one from the Open Quantum Materials Database"}, "ground_state": {"method": "r²SCAN", "program": "our DFT code", "energy_above_hull_meV_per_atom": 1, "magnetic_order": "antiferromagnetic", "kind_of_order_is_decided_in_this_method": false}, "notes_on_the_results": {"notes": ["The remaining notes are on the crystal's structure and ground state.", "The magnetic order is undecided, since the lowest states are too close to rank with confidence. Only some starts reach its moments, and DFT often gives such a metal moments that the real one lacks, so this one's may not be real."]}, "run_times": {"this_property": ["Our DFT code, r²SCAN single point with Bader charges (12 atoms, 720 k-points, spin-polarised): 44 s on 16 vCPUs (AMD EPYC)."]}}